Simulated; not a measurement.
{"formula": "NbRhGe", "space_group": "P-6m2", "property": "orbital make-up of the electronic states", "method": {"name": "r²SCAN, with Löwdin's projections of the states", "program": "our DFT code", "known_error": "In our tests on 61 crystals, our DFT code and VASP agreed within 0.05 eV on a centre and 1 point on a share nine times in ten, but another choice of orbitals often changes a share by 10 to 60% of itself, and typically moves a centre by 0.1 eV, or by 0.3 for an early metal's d and 0.7 for a metal's p."}, "notes": ["Our DFT code projects the states on free atoms' orbitals, made orthogonal by Löwdin's method, and our own script averages over energy, so counts and shares are approximate.", "A shell's centre is the mean energy of the middle 80% of its filled states, over all its element's atoms, and its marks are the means around their 10% and 90% points. Its count includes its share of the bonds, so a formally empty shell has one too.", "Energies are from the Fermi level, and states are counted down to −12 eV, or −17 for Nb 4d, Ge 4s and Ge 4p. A shell may have gaps between its marks, so its centre is a mean and needn't be a level. Weight in a distant band can pull a mark far out, and the centre too.", "Densities of states are of both spins, and are converged to about 5%, except beside narrow peaks and in dips. Those at the Fermi level are averaged over about 0.1 eV, so beside a steep edge they take in its tail.", "The rest of the states lies in shells that aren't named, such as most elements' outer s, or in no orbital, as between the atoms. Most metals' empty p shells aren't projected on, so their neighbours' counts and shares take in part of that weight."], "caution": "The crystal's structure or ground state is in some doubt; see the notes after the results.", "structure": {"cell": {"a": 4.291, "c": 2.873}, "sites": [["Nb", "1a", 0, 0, 0], ["Rh", "1d", "1/3", "2/3", 0.5], ["Ge", "1f", "2/3", "1/3", 0.5]], "relaxed_in": "r²SCAN", "starting_structure": "a calculated one from the Alexandria database"}, "values": {"filled_shells": {"Nb 4d": {"electrons_per_atom": 4.2, "centre_eV": -2.75, "lower_mark_eV": -6.4, "upper_mark_eV": -0.7}, "Rh 4d": {"electrons_per_atom": 8.3, "centre_eV": -3.29, "lower_mark_eV": -5.2, "upper_mark_eV": -1.5}, "Ge 4s": {"electrons_per_atom": 1.3, "centre_eV": -9.58, "lower_mark_eV": -11.3, "upper_mark_eV": -3.8}, "Ge 4p": {"electrons_per_atom": 2.8, "centre_eV": -4.09, "lower_mark_eV": -6.8, "upper_mark_eV": -1.3}}, "states_at_the_fermi_level_per_eV_per_atom": 0.28, "mean_states_per_eV_per_atom_in_ranges_from_the_fermi_level": {"−1.5 to 0 eV": 0.56, "−0.3 to 0 eV": 0.36, "0 to 0.3 eV": 0.28, "0 to 1.5 eV": 0.74}, "shares_at_the_fermi_level_percent": {"Nb 4d": 49, "Rh 4d": 32, "Ge 4p": 12, "Ge 4s": 2, "the rest": 5}, "states_at_the_fermi_level_per_eV_per_atom_of_its_element": {"Nb 4d": 0.4, "Rh 4d": 0.26, "Ge 4s": 0.019, "Ge 4p": 0.097}}, "ground_state": {"method": "r²SCAN", "program": "our DFT code", "energy_above_hull_meV_per_atom": 77, "magnetic_order": "none"}, "notes_on_the_results": {"notes": ["Within 1.5 eV of the Fermi level the density of states, per eV and atom and averaged over about 0.1 eV, is highest (1.17) at +1.30 eV. Within 1.5 eV of the Fermi level it is lowest (0.25) at +0.05 eV.", "The remaining notes are on the crystal's structure and ground state.", "The crystal lies 77 meV per atom above another structure of this formula, one from the Materials Project in space group Pnma."]}, "run_times": {"this_property": ["Our DFT code, r²SCAN single point with density of states (3 atoms, 1,200 k-points, 7,452-point k-mesh for the density of states): 28 s on 4 vCPUs (Intel Xeon)."]}}